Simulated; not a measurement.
{"formula": "BaWN3", "space_group": "P2", "property": "refractive index and optical absorption", "method": {"name": "r²SCAN by independent particles, moved to HSE06's gap, without excitons, local fields, phonons or spin–orbit coupling", "program": "dft", "known_error": "In our tests on 54 crystals with direct gaps over 1.2 eV, it missed the refractive index measured below the gap by 3% on average, while Abbe numbers were about a quarter too high, and absorption near the edge was often only half the measured."}, "notes": ["If p, d or f levels of W form a band edge, spin–orbit coupling mixes them, which can brighten a weak or forbidden transition, though not one that parity forbids, and can shrink the spread between polarisations.", "The onsets share the error of HSE06's gap. In our tests on 150 semiconductors to which it gave 1 to 4 eV, HSE06 missed the measured gap by 0.3 eV on average, and was up to about 1 eV too narrow in ionic ones.", "Coordinates of k are in the reciprocal axes of the conventional cell.", "The remaining notes are on the crystal's structure and ground state.", "The gap in r²SCAN is typically 20 to 30% too narrow, by our tests."], "caution": "Some of these results are doubtful; see the notes after them.", "values": {"refractive_index_at_long_wavelengths": 2.61, "electronic_permittivity": 6.79, "refractive_index_at_589_nm": 3.39, "refractive_index_at_589_nm_by_polarisation": {"along b": 2.49, "at 22° from a": 2.8, "at 29° from c": 4.52}, "birefringence_at_long_wavelengths": 0.655, "birefringence_at_589_nm": 2.029, "abbe_number": null, "onset_of_direct_absorption_at_1_per_μm_eV": 2.11, "onset_above_band_gap_eV": 0.37, "onset_of_direct_absorption_at_10_per_μm_eV": 2.2, "direct_absorption_at_589_nm_per_μm": 0.71, "efficiency_of_an_ideal_solar_cell_0.5_μm_thick_by_direct_absorption_percent": 16.1}, "structure": {"cell": {"a": 5.62, "b": 5.628, "c": 5.917, "beta": 97.12}, "sites": [["Ba", "2e", 0.2427, 0, 0.2636], ["W", "2e", 0.2374, 0.5367, 0.8167], ["N", "1a", 0, 0.6362, 0], ["N", "1c", 0.5, 0.3768, 0], ["N", "2e", 0.076, 0.339, 0.596], ["N", "2e", 0.3152, 0.8083, 0.6925]], "relaxed_in": "r²SCAN", "starting_structure": "a calculated one from the Alexandria database"}, "ground_state": {"method": "r²SCAN", "program": "dft", "energy_above_hull_meV_per_atom": 86, "magnetic_order": "none"}, "notes_on_the_results": {"notes": ["Every transition is moved up by 0.58 eV, which makes the least direct gap 2.10 eV, as in HSE06. The band gap in HSE06 is 1.74 eV, and without phonons nothing is absorbed between the two.", "The transition across r²SCAN's least direct gap, at the zone-boundary point k = (0, 0.5, 0), is weak: its Kane energy 2|p|²/m is 0.99 eV, as a mean over polarisations. The first transition at that point whose mean Kane energy is 1 eV or more lies 1.79 eV higher. But absorption is strong just above that gap, so the transition across the least direct gap doesn't describe the edge.", "Some polarisation reaches 1 per μm at 2.10 eV, and at 2.44 eV all of them do, a spread of 0.33 eV. The first polarisation lies at 35° from c and the last along b, 90° apart.", "Up to 9 eV, the mean ε₂, smoothed by 0.1 eV, has peaks of 6.4 at 2.5 eV, 5.5 at 3.2 eV, 4.7 at 4.1 eV and 6.5 at 5.8 eV.", "Light of 589 nm lies above the direct gap, so the index there is the real part of a complex one, which we haven't tested and which can change fast with the wavelength. The mean index rises by 0.0219 from 656 to 486 nm, for an Abbe number of 110.3, which doesn't count, since the crystal absorbs at or near those wavelengths.", "Sunlight (AM1.5G) offers 21.3 mA/cm² above the band gap of 1.74 eV, of which a film 500 nm thick on a mirror, with no reflection at its front, absorbs 12.2 by direct transitions. With only the radiative loss of a perfect absorber with that gap, a film's efficiency would be 16.1%. With so indirect a gap a real film also absorbs with a phonon's help, as silicon does, and could be far more efficient.", "The remaining notes are on the crystal's structure and ground state.", "The crystal's relaxation began in space group P1 with 10 atoms in the primitive cell, and ended within 0.03 Å of the higher symmetry of space group P2.", "Another structure of this formula, one from the Materials Project in space group P2_1/c, lies 49 meV per atom below the crystal."]}, "run_times": {"this_property": ["HSE06 single point with band energies (10 atoms, 90 k-points, bands at 8 k-points): 36 s on 16 vCPUs (Intel Xeon).", "r²SCAN single point with independent-particle optics (10 atoms, 90 k-points, 96 bands, k·p interpolation between the k-points): 1.9 min on 4 vCPUs (Intel Xeon).", "r²SCAN single point with independent-particle optics (10 atoms, 90 k-points, 1 k-point for the optics, 37 empty bands): 58 s on 4 vCPUs (Intel Xeon).", "Together these used 21 vCPU-minutes."]}}